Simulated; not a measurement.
{"formula": "YbSnI4", "space_group": "P2/m", "property": "refractive index and optical absorption", "method": {"name": "r²SCAN+rVV10 by independent particles, moved to HSE06's gap, without excitons, local fields, phonons or spin–orbit coupling", "program": "dft", "known_error": "We have no test on compounds of ytterbium, and in our tests on 54 other crystals with direct gaps over 1.2 eV, it missed the refractive index measured below the gap by 3% on average."}, "notes": ["The onsets share the error of HSE06's gap. In our tests on two compounds of divalent ytterbium, HSE06's gap without spin–orbit coupling was 0.3 and 0.85 eV narrower than the measured one.", "HSE06 puts ytterbium's filled 4f levels too high, so a gap that starts from them is too narrow, and far too narrow with the coupling.", "Coordinates of k are in the reciprocal axes of the conventional cell.", "The remaining notes are on the crystal's structure and ground state.", "r²SCAN binds trivalent Yb too weakly, by about 0.6 eV for each Yb atom beyond its usual error, and divalent YbCl₂ by 0.4, in our tests against measurement.", "r²SCAN puts ytterbium's filled 4f states too high, so the real gap may be much wider than r²SCAN's.", "The ground state's two gaps alone don't show whether spin–orbit coupling has inverted the bands.", "With spin–orbit coupling a gap in r²SCAN+rVV10 is usually too narrow, unless the bands are inverted, so it needn't be nearer the real one than the gap without."], "caution": "Some of these results are doubtful; see the notes after them.", "values": {"refractive_index_at_long_wavelengths": 2.19, "electronic_permittivity": 4.8, "refractive_index_at_589_nm": 2.31, "refractive_index_at_589_nm_by_polarisation": {"nearly perpendicular to the bc plane": 2.21, "along b": 2.34, "at 5° from c": 2.38}, "birefringence_at_long_wavelengths": 0.109, "birefringence_at_589_nm": 0.164, "abbe_number": null, "onset_of_direct_absorption_at_1_per_μm_eV": 2.55, "onset_above_band_gap_eV": 0.13, "onset_of_direct_absorption_at_10_per_μm_eV": 3.31, "direct_absorption_at_589_nm_per_μm": 0, "efficiency_of_an_ideal_solar_cell_0.5_μm_thick_by_direct_absorption_percent": 11.3}, "structure": {"cell": {"a": 6.968, "b": 4.436, "c": 7.77, "beta": 90.44}, "sites": [["Yb", "1a", 0, 0, 0], ["Sn", "1f", 0, 0.5, 0.5], ["I", "2m", 0.2616, 0, 0.3255], ["I", "2n", 0.2566, 0.5, 0.8407]], "relaxed_in": "r²SCAN+rVV10", "starting_structure": "a calculated one from the Open Quantum Materials Database"}, "ground_state": {"method": "r²SCAN+rVV10", "program": "dft", "energy_above_hull_meV_per_atom": 0, "magnetic_order": "none"}, "notes_on_the_results": {"notes": ["The shift to HSE06's gap, of 1.87 eV, is probably set by d or f levels. It would then be false for the other transitions, and this spectrum far from the real one.", "Every transition is moved up by 1.87 eV, which makes the least direct gap 2.42 eV, as in HSE06. That is also its band gap.", "The transition across r²SCAN+rVV10's least direct gap, at a point near k = (0.17, 0, 0), is forbidden or nearly so: its Kane energy 2|p|²/m is under 0.01 eV. The first transition at that point whose mean Kane energy is 1 eV or more lies 2.67 eV higher.", "The polarisations' onsets lie close together: their spread, from where one reaches 1 per μm to where all do, is 0.07 eV.", "Up to 9 eV, the mean ε₂, smoothed by 0.1 eV, has peaks of 1.4 at 3.4 eV, 0.57 at 4.2 eV, 6.9 at 5.5 eV and 10 at 6.7 eV.", "The mean index rises by 0.1832 from 656 to 486 nm, for an Abbe number of 7.2, which doesn't count, since the crystal absorbs at or near those wavelengths.", "Sunlight (AM1.5G) offers 7.2 mA/cm² above the band gap of 2.42 eV, of which a film 500 nm thick on a mirror, with no reflection at its front, absorbs 5.8. With only the radiative loss of a perfect absorber with that gap, a film's efficiency would be 11.3%. That is as uncertain as the absorption near the edge.", "The shift exceeds the gap that it corrects, so the strength of the absorption near the edge is uncertain. Local fields would lower the index and the absorption most for light polarised perpendicular to its layers. In our tests on four layered semiconductors, that index less the one within the layers was 0.2 to 0.6 too high, so a large birefringence may be half the real one, and a small one many times too small or of the wrong sign. If p, d or f levels of I form a band edge, spin–orbit coupling mixes them, which can brighten a weak or forbidden transition, though not one that parity forbids. r²SCAN+rVV10 misplaces the f levels of Yb, so the transitions from or to them are unreliable.", "Spin–orbit coupling, which is left out, narrows the least direct gap by 0.66 eV, and may move the onsets by as much. The absorption at 589 nm could then be much stronger. A solar cell's efficiency could be far from this one."]}, "run_times": {"this_property": ["HSE06 single point with band energies (6 atoms, 72 k-points, bands at 7 k-points): 3.3 min on 16 vCPUs (Intel Xeon).", "r²SCAN+rVV10 single point with independent-particle optics (6 atoms, 144 k-points, 72-point k-mesh for the optics, 99 bands, k·p interpolation between the k-points): 93 s on 4 vCPUs (Intel Xeon).", "r²SCAN+rVV10 single point with independent-particle optics (6 atoms, 144 k-points, 1 k-point for the optics, 17 empty bands): 68 s on 4 vCPUs (Intel Xeon).", "Together these used 64 vCPU-minutes."]}}